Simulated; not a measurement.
{"formula": "Ba4IrGa3", "space_group": "Pmm2", "property": "Bader charges", "method": {"name": "r²SCAN, with Bader's analysis of the density", "program": "our DFT code", "known_error": "In our tests on over 100 crystals, our DFT code's and VASP's mean charges of an element differed by 0.01 e in the median, and by about 0.3 e at most, in perchlorates, where our DFT code's match a calculation with all the electrons."}, "notes": ["Sites are numbered by element in the order of the structure's list, and are given only where an element's atoms differ by 0.05 e or more.", "A Bader charge is not an oxidation state: in a salt it's usually smaller, and in an alloy it also counts how the atoms share the space.", "Our own script averages the atoms' charges, and gives any maximum of the density on a bond between two like atoms of a non-metal or metalloid to those atoms.", "Electrons between the atoms, as in an electride, count as an atom's unless the density has a maximum there.", "The values leave out spin–orbit coupling."], "values": {"mean_charges_e": {"Ba": 1.09, "Ir": -1.74, "Ga": -0.87}, "charges_of_unlike_sites_e": {"Ga1": -1.05, "Ga2": -0.5, "Ga3": -1.06}, "mean_basin_volumes_Å3": {"Ba": 32.6, "Ir": 37.7, "Ga": 33.1}}, "structure": {"cell": {"a": 4.502, "b": 5.022, "c": 11.832}, "sites": [["Ba", "1a", 0, 0, 0], ["Ba", "1b", 0, 0.5, 0.4719], ["Ba", "1c", 0.5, 0, 0.7011], ["Ba", "1d", 0.5, 0.5, 0.1967], ["Ir", "1a", 0, 0, 0.2979], ["Ga", "1b", 0, 0.5, 0.7929], ["Ga", "1c", 0.5, 0, 0.3851], ["Ga", "1d", 0.5, 0.5, 0.9005]], "relaxed_in": "r²SCAN", "starting_structure": "a calculated one from the Alexandria database"}, "ground_state": {"method": "r²SCAN", "program": "our DFT code", "energy_above_hull_meV_per_atom": 48, "magnetic_order": "none"}, "run_times": {"this_property": ["Our DFT code, r²SCAN single point with Bader charges (8 atoms, 336 k-points): 45 s on 4 vCPUs (Intel Xeon)."]}}